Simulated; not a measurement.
{"formula": "KCuS", "space_group": "Pnma", "property": "point defect", "of": {"defect": "N on S's site"}, "method": {"name": "HSE06 supercell at one k-point, with the atoms held where r²SCAN+rVV10 left them after a search in PBEsol, and corrected for its size", "program": "VASP 6.6.1, with our DFT code for the band gap and the permittivities, and pydefect 0.10.1 for the correction"}, "notes": ["Charges from +1 to −1 were calculated, in a supercell of 48 atoms whose images lie 12.1 Å apart. There, at one mean-value k-point, away from Γ, VASP relaxed eight defect structures with PBEsol, and then, with r²SCAN+rVV10, the best at each charge that the defect held. A relaxation stops, often at its first step in the second functional, once it is predicted to gain under 4 meV more in the first or 8 meV in the second, and that gain is counted. One that runs out of steps may have up to 50 meV left. The size correction (after Kumagai and Oba) uses a static permittivity of 5.1 to 6.7 by axis.", "The remaining notes are on the crystal's structure and ground state.", "A real form can lie above another if it is made at high pressure or temperature. DFT can also misrank two forms, as r²SCAN puts rutile above anatase, and hcp Co above bcc.", "r²SCAN+rVV10 puts Cu's and Ag's filled d levels too high, so such a compound's gap is typically 0.6 to 1.1 eV too narrow, and can close."], "caution": "Some of these results are doubtful; see the notes after them.", "values": {"stable_charges": null, "transition_levels": null}, "structure": {"cell": {"a": 10.629, "b": 5.224, "c": 6.179}, "sites": [["K", "4c", 0.1556, 0.25, 0.4791], ["Cu", "4a", 0, 0, 0], ["S", "4c", 0.4114, 0.25, 0.7278]], "relaxed_in": "r²SCAN+rVV10", "starting_structure": "a calculated one from the Materials Project"}, "ground_state": {"method": "r²SCAN+rVV10", "program": "our DFT code", "energy_above_hull_meV_per_atom": 24, "magnetic_order": "none"}, "notes_on_the_results": {"notes": ["VASP then ran HSE06 on four of the defect's structures and on the perfect cell, with the atoms held. Those are the states that were stable in r²SCAN or might become so, and the hybrid hasn't tested any other charge. The valence-band top is the perfect cell's highest level, moved by r²SCAN's step from its k-point to the true top, and the gap of 2.9 eV is HSE06's by our DFT code.", "Its levels in HSE06 aren't settled, since not every run finished soundly.", "Counting from the valence-band top, the study from r²SCAN+rVV10's energies, in the same gap, has (+1/0) at 0.14 eV; (0/−1) at 1.89 eV.", "These further numbers aren't settled. By HSE06's own states, at 0 and −1, (0/−1) lies 1.01 eV below the conduction-band bottom.", "The remaining notes are on the crystal's structure and ground state.", "Another structure of this formula, one from Alexandria in space group Cmcm, lies 12 meV per atom below the crystal."], "on_the_method": {"known_error": "Only two deep acceptors' levels were checked, which were 0.06 and 0.13 eV deeper than measured."}}, "run_times": {"this_property": ["Our DFT code, r²SCAN single point, 2 runs (12 atoms): 11 s (36 k-points) and 14 s (108 k-points) on 4 vCPUs (AMD EPYC).", "Our DFT code, r²SCAN single point with band energies (12 atoms, 36 k-points, bands at 67 k-points): 7 s on 16 vCPUs (AMD EPYC).", "Our DFT code, r²SCAN single point with band energies (12 atoms, 36 k-points, bands at 15 k-points): 12 s on 4 vCPUs (AMD EPYC).", "Our DFT code, HSE06 single point with band energies (12 atoms, 32 k-points, bands at 1 k-point): 89 s on 16 vCPUs (AMD EPYC).", "Our DFT code, r²SCAN single point with band energies (12 atoms, 64 k-points, bands at 4 k-points): 13 s on 4 vCPUs (AMD EPYC).", "Our DFT code, r²SCAN DFPT Γ-point phonons, permittivity and Born charges with their ground state (12 atoms, 48 k-points, further k-points of its own for the field's response): 76 s on 16 vCPUs (AMD EPYC).", "pydefect, finite-size charge corrections, 15 runs: 2 to 4 s each on 4 vCPUs, summing to 37 s.", "Its runs, timed or not, include those on the perfect crystal, and the semilocal search for the defect's structures."]}}